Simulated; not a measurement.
{"formula": "CuCl", "space_group": "F-43m", "property": "large polarons", "method": {"name": "r²SCAN, by Fröhlich's model and Feynman's solution of it, from the band masses, the Born charges and the vibrations at Γ", "program": "dft", "known_error": "In our tests on six simple semiconductors and halides, the electrons' coupling lay within 20% of the value that follows from measurements in five (listed by Devreese, arXiv:cond-mat/0004497) and was half of it in CuCl (whose measured phonon we took from memory), and holes, edges of d or f bands and compounds of Pb, Bi or Po weren't tested."}, "notes": ["Masses are in electron masses, at the polar phonons' energy from each band edge, and α is the Fröhlich coupling. The model leaves out short-range forces, which can trap a carrier whatever its α.", "The remaining notes are on the crystal's structure and ground state.", "Another structure of this formula, one from Alexandria in space group I4/m, lies 24 meV per atom below the crystal.", "A real form can lie above another if it is made at high pressure or temperature. DFT can also misrank two forms, as r²SCAN puts rutile above anatase, and hcp Co above bcc.", "r²SCAN binds monovalent Cu in halides too weakly against divalent Cu and the metal, by 0.3 to 0.5 eV for each Cu atom in our tests against measurement. So it makes the real CuCl, CuBr and CuI unstable, and halides with less Cu too stable.", "r²SCAN puts Cu's and Ag's filled d levels too high, so such a compound's gap is typically 1 to 2 eV too narrow, and can close."], "caution": "Some of these results are doubtful; see the notes after them.", "structure": {"cell": {"a": 5.357}, "sites": [["Cu", "4a", 0, 0, 0], ["Cl", "4c", 0.25, 0.25, 0.25]], "relaxed_in": "r²SCAN", "starting_structure": "a measured one from the Crystallography Open Database"}, "values": {"electron_frohlich_coupling": 0.981, "electron_polaron_binding_meV": 24, "electron_polaron_mass_m_e": 0.33, "hole_frohlich_coupling": 2.41, "hole_polaron_binding_meV": 60, "hole_polaron_mass_m_e": 2.9, "mean_longitudinal_polar_phonon_meV": 24}, "ground_state": {"method": "r²SCAN", "program": "dft", "energy_above_hull_meV_per_atom": 53, "magnetic_order": "none"}, "notes_on_the_results": {"notes": ["ε∞ is 4.50 and ε₀ is 6.95, and 1/ε∞ − 1/ε₀, as a mean over directions, is 0.0785. The longitudinal polar modes that screen most lie at about 24 meV.", "Electrons, at Γ: the conductivity mass is 0.28, and α uses ⟨√m⟩² = 0.28. Summed over the polar modes, α is 0.98, and with a mean phonon of 24 meV the length √(ħ/2mω) is 24.0 Å. The polaron is bound by 23.9 meV, and its mass is 0.33.", "Holes, at Γ: the conductivity mass is 1.8, and α uses ⟨√m⟩² = 1.7, over 3 bands. Summed over the polar modes, α is 2.41, and with a mean phonon of 24 meV the length √(ħ/2mω) is 9.8 Å. The polaron is bound by 59.8 meV, and its mass is 2.9. The bands' mixing, which is left out, would make the polaron heavier. By direction and band, the masses run from about 0.45 to 5.5 or more, so one mass stands for them only roughly.", "With so narrow a calculated gap, ε∞ and a light band's mass can be far off, and the polarons' values with them."]}, "run_times": {"this_property": ["r²SCAN DFPT Γ-point phonons, permittivity and Born charges with their ground state (2 atoms, 8×8×8 k-mesh, further k-points of its own for the field's response): 7 s on 4 vCPUs (Intel Xeon).", "r²SCAN single point with band energies (2 atoms, 8×8×8 k-mesh, bands at 49 k-points): 5 s on 4 vCPUs (Intel Xeon).", "Together these used 48 vCPU-seconds."]}}